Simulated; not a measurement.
{"formula": "Sr2RhIrO8", "space_group": "P-1", "property": "band gap and magnetic moments under pressure", "method": {"name": "r²SCAN, from cells of slightly less and more volume with the shape and atoms relaxed, at 0 K", "program": "dft", "known_error": "In our tests of r²SCAN on nine mostly stiff crystals without moments, the gap's dE/d ln V was on average 1.0 eV from the measured one and its dE/dP 7 meV per GPa, though a soft crystal's error per GPa can be many times that, and those tests say nothing of a magnet's slopes."}, "notes": ["The remaining notes are on the crystal's structure and ground state.", "The ground state's two gaps alone don't show whether spin–orbit coupling has inverted the bands.", "The magnetic orders were compared without spin–orbit coupling, which is strong on Rh, and can change which is lowest.", "r²SCAN can choose the wrong magnetic order, or give one to a crystal that really has none."], "caution": "Some of these results are doubtful; see the notes after them.", "values": {"gap_slope_with_pressure_meV_per_GPa": -11.9, "gap_slope_with_log_volume_eV": 0.71, "least_direct_gap_slope_with_log_volume_eV": 0.61, "log_moment_slope_with_log_volume": null, "hydrostatic_bulk_modulus_GPa": 59.7}, "structure": {"cell": {"a": 5.22, "b": 6.097, "c": 6.138, "alpha": 76.14, "beta": 69.93, "gamma": 74.52}, "sites": [["Sr", "2i", 0.3813, 0.8225, 0.3391], ["Rh", "1a", 0, 0, 0], ["Ir", "1c", 0, 0.5, 0], ["O", "2i", 0.1938, 0.0307, 0.6788], ["O", "2i", 0.2121, 0.6789, 0.0684], ["O", "2i", 0.2127, 0.5301, 0.6992], ["O", "2i", 0.2273, 0.1881, 0.0557]], "relaxed_in": "r²SCAN", "starting_structure": "a calculated one from the Alexandria database"}, "ground_state": {"method": "r²SCAN", "program": "dft", "energy_above_hull_meV_per_atom": 93, "band_gap_eV": 0.13, "band_gap_with_spin_orbit_eV": 0.21, "magnetic_order": "antiferromagnetic"}, "notes_on_the_results": {"notes": ["With 1% less and more volume (steps of 0.01 in ln V), and the shape and atoms relaxed, in the same magnetic order, the pressure changes by +0.61 and −0.58 GPa, which is a bulk modulus of 59.7 GPa. Each 1% of volume changes a by 0.72%, b by 0.07% and c by 0.24%, and the angles too.", "The r²SCAN gap changes by −7 meV when squeezed and by +8 meV when stretched, so dE/d ln V is 0.71 eV and dE/dP is −11.9 meV per GPa.", "The least direct gap changes by −5 meV when squeezed and by +7 meV when stretched, so its dE/d ln V is 0.61 eV and its dE/dP is −10.2 meV per GPa.", "The integral of the spin density's size, which is 0.19 μB per atom, changes by +2.02% when squeezed and by +0.31% when stretched. Those make no single slope, as where the spin state changes. The squeezed side alone gives a d ln m/d ln V of −2.02 and the stretched side 0.31, and neither counts as a result.", "A slope of under 1 eV in the volume is within the method's error, so even its sign is unsure.", "Spin–orbit coupling may invert the bands, and these values, which leave it out, could then be far off.", "The remaining notes are on the crystal's structure and ground state.", "Without a U, the gap in r²SCAN of a compound with moments on an open d shell can be several times too narrow."]}, "run_times": {"this_property": ["r²SCAN relaxation in a fixed cell, 11 runs (24 atoms, 112 k-points, spin-polarised): from 44 s (1 step) to 3.2 min (5 steps) on 16 vCPUs (AMD EPYC), summing to 21 min.", "r²SCAN single point with band energies, 3 runs (24 atoms, 112 k-points, spin-polarised): from 63 s (bands at 166 k-points) to 86 s (bands at 210 k-points) on 16 vCPUs (AMD EPYC), summing to 3.6 min.", "Together these used 6.5 vCPU-hours."]}}